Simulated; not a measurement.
{"formula": "NbON", "space_group": "P2_1/c", "property": "surface energy and band edges", "of": {"face": "(0 0 1)", "termination": "N, with O at 0.64 Å beneath it as cut"}, "method": {"name": "r²SCAN on a slab, with HSE06 for the band edges that are marked so", "program": "dft", "known_error": "In our tests on ten faces, ionisation energies were on average 0.4 eV off in HSE06 and 0.8 in r²SCAN, and up to 1.1 and 1.7 too low (MgO), and seven faces' affinities 0.3 and 0.4 eV off on average, and up to 0.9 and 1.2; the surface energy is untested."}, "notes": ["The cut breaks 15.9 Nb–N (2.12 to 2.20 Å) and 8.0 Nb–O (2.17 Å) bonds per nm², for the two new faces together.", "The slab is bare and stoichiometric. A learned potential (PET-OMat) chose its cut and starting positions, from which r²SCAN relaxed it, with its middle held. A reconstruction may have been missed.", "The remaining notes are on the crystal's structure and ground state.", "The gap in r²SCAN is typically 20 to 30% too narrow, by our tests."], "values": {"surface_energy_J_per_m2": 1.61, "ionisation_energy_eV": 7.13, "electron_affinity_eV": 5.14, "ionisation_energy_hse06_eV": 7.68, "electron_affinity_hse06_eV": 4.92, "gap_at_face_eV": 1.99, "tensile_surface_stress_averaged_over_directions_N_per_m": 2.6, "outer_atoms_move_out_from_slab_middle_A": {"N": -0.06}}, "structure": {"cell": {"a": 4.982, "b": 5.04, "c": 5.197, "beta": 99.72}, "sites": [["Nb", "4e", 0.2074, 0.0483, 0.2804], ["O", "4e", 0.4394, 0.1782, 0.6503], ["N", "4e", 0.0547, 0.7451, 0.5253]], "relaxed_in": "r²SCAN", "starting_structure": "a measured one from the Crystallography Open Database", "slab": {"atoms": 36, "thickness_A": 15.4, "surface_cell": {"a": 4.98, "b": 5.04, "gamma": 90.0}}}, "ground_state": {"method": "r²SCAN", "program": "dft", "energy_above_hull_meV_per_atom": 0, "magnetic_order": "none"}, "run_times": {"this_property": ["The learned potential PET-OMat, first guess at the structure, which DFT may not use (12 atoms): 10 s on 4 vCPUs (Intel Xeon).", "The learned potential PET-OMat, screening and relaxations of candidate slabs, 3 runs (at most 128 atoms): from 37 s (1 face) to 3.9 min (15 faces) on 16 vCPUs (Intel Xeon), summing to 5.7 min.", "r²SCAN relaxation in a fixed cell, 6 runs (cell with vacuum): from 10 s (24 atoms, 16 k-points, 7 steps) to 39 s (60 atoms, 16 k-points, 6 steps) on 16 vCPUs (AMD EPYC), summing to 2.5 min.", "r²SCAN single point, 7 runs: from 7 s (12 atoms, 80 k-points) to 29 s (36 atoms, 16 k-points, cell with vacuum) on 4 vCPUs (AMD EPYC), summing to 1.7 min.", "r²SCAN single point, 5 runs (cell with vacuum): from 9 s (24 atoms, 20 k-points) to 27 s (60 atoms, 16 k-points) on 16 vCPUs (AMD EPYC), summing to 91 s.", "r²SCAN single point with band energies, 3 runs (cell with vacuum): from 32 s (60 atoms, 16 k-points, bands at 28 k-points) to 60 s (72 atoms, 12 k-points, bands at 20 k-points) on 16 vCPUs (AMD EPYC), summing to 2.1 min.", "r²SCAN single point with band energies, 2 runs (12 atoms, bands at 1 k-point): 7 s (60 k-points) and 8 s (80 k-points) on 4 vCPUs (AMD EPYC).", "HSE06 single point with band energies (12 atoms, 80 k-points, bands at 5 k-points): 19 s on 16 vCPUs (AMD EPYC).", "HSE06 single point, 3 runs (cell with vacuum): from 1.7 min (24 atoms, 9 k-points) to 6.7 min (48 atoms, 4 k-points) on 16 vCPUs (AMD EPYC), summing to 11 min.", "Together these used 6.3 vCPU-hours.", "These runs were for 3 cuts of its faces together."]}}